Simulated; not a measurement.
{"formula": "SrAu6Si", "space_group": "R-3m", "property": "optical response and colour of a metal", "method": {"name": "r²SCAN", "program": "dft", "known_error": "In our tests on 21 metals, its reflectance near 633 nm missed the measured one by 4 percentage points in the median, but by 19 to 28 in copper, TiN and AuAl₂, and in an earlier test by 38 in VN."}, "notes": ["The spectrum is that of independent particles, without local fields or spin–orbit coupling. The free electrons' damping isn't calculated, but taken as 0.1 eV. The transitions between bands are smeared by 0.1 eV, and their lifetimes, which would smooth peaks and dips, are left out.", "A reflectance is a flat surface's at normal incidence, and the colour is that of its mirror reflection in daylight. They and ε are means over polarisations. The film is free-standing and has that mean ε, and the sunlight is AM1.5G. The sphere is far smaller than the wavelength, and a value for a range is a mean over photon energy.", "r²SCAN puts the filled d bands of Au too high, so any transitions from them begin too low, in a true metal by some tenths of an eV.", "The lowest plasmon is taken as the first energy at which ε₁ rises through zero with an ε₂ under 2, or under 5 if that zero is sharp."], "structure": {"cell": {"a": 6.728, "c": 13.198}, "sites": [["Sr", "3a", 0, 0, 0], ["Au", "18h", 0.1356, 0.8644, 0.2317], ["Si", "3b", 0, 0, 0.5]], "relaxed_in": "r²SCAN", "starting_structure": "a calculated one from the Alexandria database"}, "values": {"unscreened_plasma_energy_of_free_electrons_eV": 4.94, "least_unscreened_plasma_energy_over_polarisations_eV": 3.82, "polarisation_of_plasmon_and_onset": "across c", "lowest_plasmon_eV": null, "interband_onset_eV": null, "reflectance_percent": {"450 nm": 58, "550 nm": 63, "633 nm": 63, "650 nm": 62}, "permittivity_at_633_nm": {"ε1": -5.0, "ε2": 25}, "interband_ε2": {"0.5 eV": 28, "0.75 eV": 34, "1 eV": 27, "1.25 eV": 24, "1.5 eV": 22, "2 eV": 24, "3 eV": 9.4, "5 eV": 4.8}, "plasmonic_quality_−ε1/ε2_at_633_nm": 0.2, "colour_CIELAB": {"L*": 83, "a*": -1, "b*": 4, "C*": 4}, "sunlight_absorbed_by_an_opaque_piece_percent": 38, "daylight_through_a_10_nm_film_percent": 22, "width_of_hyperbolic_range_eV": 0.0, "absorption_of_a_small_sphere_in_water_um2_per_um3": {"400 to 700 nm": 18, "700 to 1350 nm": 4.8}, "mean_interband_ε2_from_800_to_2500_nm": 28}, "ground_state": {"method": "r²SCAN", "program": "dft", "energy_above_hull_meV_per_atom": 57, "magnetic_order": "none"}, "notes_on_the_results": {"notes": ["The free electrons' plasma energy is 4.94 eV (5.4 across c and 3.8 along c). The plasmon is given for light polarised across c, where the crystal conducts best. That polarisation's ε₁ first rises through zero at 8.16 eV, but with an ε₂ of 2.5 that is too damped to count as a plasmon. With such a loss a zero counts only if its width is under a fifth of its energy, and this one's width is 5.46 eV. That polarisation has no plasmon up to 23 eV.", "Up to 8 eV, the mean ε₂ of the transitions between bands has a local peak of 35 at 0.7 eV. For light polarised across c, the ε₂ of the transitions between bands is already over 1 at 0.3 eV, the lowest energy that is looked at, so no onset is given.", "At 633 nm, by axis, ε is −10 + 21i across c and 5.6 + 33i along c. Depending on the polarisation, it reflects 65% across c and 59% along c, a contrast of 6 points.", "The absorption of a small sphere of it in water has no strong, clear peak between 0.5 and 5 eV, but rises to 87 μm² per μm³ by 5 eV. The sphere's plasmon needs ε₁ near −3.5 and a small ε₂.", "From 0.92 eV to 2.06 eV, ε₁ is negative for one polarisation and positive for another. But to count as hyperbolic it has to be larger in size than ε₂ in both, and no such range is 0.05 eV wide. Within that stretch it comes nearest at 1.56 eV, where ε is −10 + 25i across c and 16 + 18i along c."]}, "run_times": {"this_property": ["r²SCAN single point with independent-particle optics (8 atoms, 400 k-points, 121 bands, k·p interpolation between the k-points): 75 s on 4 vCPUs (AMD EPYC)."]}}